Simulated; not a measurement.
{"formula": "Rb2PbSnSb2", "space_group": "P3m1", "property": "relaxed structure and formation energy", "method": {"name": "r²SCAN+rVV10", "program": "dft"}, "notes": ["A learned potential took the relaxation's first steps, and DFT finished it. No distortion of lower symmetry was looked for, except any that an order of spins or orbitals brings, so the crystal may be unstable against one.", "The values with spin–orbit coupling rest on a further run, with no atom moved. All the others leave it out.", "The hull is built from a list of measured and predicted phases of these elements, in the same method. Most of those were relaxed by a learned potential and then loosely by DFT, which in a few left the potential's cell as it was.", "Without spin–orbit coupling, which lowers free atoms of Tl, Pb, Bi and Po, the cohesive energy is too high.", "A label such as Rb1 counts that element's sites, in the structure's order.", "The formation energy is relative to bcc Rb, fcc Pb, grey Sn and rhombohedral Sb.", "Our list of phases has no other structure of this formula, so none was compared.", "Its two gaps alone don't show whether spin–orbit coupling has inverted the bands.", "Without spin–orbit coupling, the gap in r²SCAN+rVV10 of a compound of Pb, Bi or Po can be far wider than the real one, as it is in PbTe and Bi₂Te₃.", "With spin–orbit coupling a gap in r²SCAN+rVV10 is usually too narrow, unless the bands are inverted, so it needn't be nearer the real one than the gap without."], "caution": "Some of these results are doubtful; see the notes after them.", "structure": {"cell": {"a": 4.487, "c": 13.391}, "sites": [["Rb", "1a", 0, 0, 0], ["Rb", "1b", "1/3", "2/3", 0.4993], ["Pb", "1c", "2/3", "1/3", 0.7028], ["Sn", "1c", "2/3", "1/3", 0.2067], ["Sb", "1a", 0, 0, 0.3102], ["Sb", "1b", "1/3", "2/3", 0.8119]], "relaxed_in": "r²SCAN+rVV10", "before_relaxation": {"source": "a calculated one from the Open Quantum Materials Database", "space_group": "P3m1", "cell": {"a": 4.566, "c": 13.567}, "sites": [["Rb", "1a", 0, 0, 0], ["Rb", "1b", "1/3", "2/3", 0.4991], ["Pb", "1c", "2/3", "1/3", 0.7073], ["Sn", "1c", "2/3", "1/3", 0.2097], ["Sb", "1a", 0, 0, 0.3127], ["Sb", "1b", "1/3", "2/3", 0.8151]]}}, "values": {"formation_energy_eV_per_atom": -0.418, "energy_above_hull_meV_per_atom": 5, "cohesive_energy_eV_per_atom": 2.72, "band_gap_eV": 0.44, "gap_is_direct": false, "least_direct_gap_eV": 0.56, "density_g_per_cm3": 5.27, "volume_Å3_per_atom": 38.91, "magnetic_order": "none", "formation_energy_with_spin_orbit_eV_per_atom": -0.416, "band_gap_with_spin_orbit_eV": 0.24, "least_direct_gap_with_spin_orbit_eV": 0.33, "dimensions_of_bonding": 3, "is_polar": true, "nearest_neighbours_Å": {"Sn–Sb": 2.94, "Pb–Sb": 2.97, "Rb–Sb": 3.61}, "neighbours": {"Rb1": "3 Sb at 3.61 Å, 3 Sn at 3.79 Å and 6 Rb at 4.49 Å [1 more Sb at 4.15 Å]", "Rb2": "3 Sb at 3.62 Å, 3 Pb at 3.76 Å and 6 Rb at 4.49 Å [1 more Sb at 4.18 Å]", "Pb": "3 Sb at 2.97 Å and 3 Rb at 3.76 Å", "Sn": "3 Sb at 2.94 Å and 3 Rb at 3.79 Å", "Sb1": "3 Sn at 2.94 Å and 3 Rb at 3.62 Å [1 more Rb at 4.15 Å]", "Sb2": "3 Pb at 2.97 Å and 3 Rb at 3.61 Å [1 more Rb at 4.18 Å]"}, "lowest_mixture_of_other_formulas": [{"formula": "RbSnSb", "space_group": "P6_3mc", "share_of_atoms": 0.5, "formation_energy_eV_per_atom": -0.429, "structure_is_by_analogy": true}, {"formula": "RbPbSb", "space_group": "Pnma", "share_of_atoms": 0.5, "formation_energy_eV_per_atom": -0.416, "structure_is_from": "OQMD"}], "energy_above_that_mixture_meV_per_atom": 5}, "notes_on_the_results": {"notes": ["With a gap as narrow as this crystal's, r²SCAN+rVV10 can put the wrong valley lowest, as it does in Ge.", "No moments survive from a start with parallel spins.", "The band gap is indirect, from a point near k = (0.06, 0.01, 0) to Γ. At their nearest, the two edges' k-points lie 0.10 Å⁻¹ apart. The least direct gap lies at a point near k = (0.03, 0, 0). Here k is in the reciprocal axes of the conventional cell."], "on_the_method": {"known_error": "On compounds with a large volume per atom in our tests, it missed measured formation enthalpies by 0.06 eV per atom and volumes by 1.7% on average. Its competing phases and elements may have used any of our builds. Put on one zero, their energies agreed within 0.13 meV per atom in nine of ten, but about one magnetic run in fifty ended in another state."}}, "run_times": {"relaxation_and_ground_state": ["The learned potential PET-MAD, first guess at the structure, which DFT may not use (6 atoms): 10 s on 4 vCPUs (AMD EPYC).", "r²SCAN+rVV10 single point, 2 runs (6 atoms): 4 s (72 k-points) and 14 s (50 k-points, spin-polarised) on 4 vCPUs.", "r²SCAN+rVV10 relaxation (6 atoms, 144 k-points, 7 steps): 32 s on 4 vCPUs (Intel Xeon).", "r²SCAN+rVV10 relaxation (6 atoms, 225 k-points, 4 steps): 7 s on 16 vCPUs (Intel Xeon).", "r²SCAN+rVV10 single point with band energies, 4 runs (6 atoms, 144 k-points): from 7 s (bands at 21 k-points) to 15 s (bands at 15 k-points) on 4 vCPUs, summing to 46 s.", "r²SCAN+rVV10+SOC single point with band energies, 2 runs (6 atoms, 72 k-points): 11 s (bands at 10 k-points) and 11 s (with a search for the band edges over many further k-points) on 16 vCPUs (Intel Xeon).", "Together these used 15 vCPU-minutes."]}}